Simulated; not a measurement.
{"formula": "Li11TiP5", "space_group": "Cm", "property": "electric field gradients and quadrupole couplings", "method": {"name": "r²SCAN", "program": "dft", "known_error": "In our tests on 74 crystals, 83 quadrupole couplings of various elements lay typically 10% from the measured ones, and within 25% four times in five, though small ones can be far off."}, "notes": ["The gradients are for atoms at rest. Vzz is the tensor's principal value of largest size. A coupling is the size of eQVzz/h, for the isotope's tabulated quadrupole moment Q (Stone, IAEA, INDC(NDS)-0833, 2021). A site's number counts its element's sites in the structure's order."], "caution": "Some of these results are doubtful; see the notes after them.", "structure": {"cell": {"a": 13.988, "b": 4.126, "c": 10.346, "beta": 119.06}, "sites": [["Li", "2a", 0, 0, 0], ["Li", "2a", -0.0893, 0, 0.7033], ["Li", "2a", -0.0008, 0, 0.4964], ["Li", "2a", 0.1759, 0, 0.2843], ["Li", "2a", 0.2196, 0, 0.5909], ["Li", "2a", 0.1721, 0, 0.7935], ["Li", "2a", 0.3975, 0, 0.5388], ["Li", "2a", 0.395, 0, 0.0768], ["Li", "2a", 0.574, 0, 0.3827], ["Li", "2a", 0.5832, 0, 0.8774], ["Li", "2a", 0.7909, 0, 0.8238], ["Ti", "2a", 0.7953, 0, 0.1964], ["P", "2a", 0.2041, 0, 0.0605], ["P", "2a", 0.3933, 0, 0.8317], ["P", "2a", 0.5983, 0, 0.641], ["P", "2a", 0.7862, 0, 0.4192], ["P", "2a", 0.974, 0, 0.2347]], "relaxed_in": "r²SCAN", "starting_structure": "a calculated one from the Materials Project"}, "values": {"sites": {"Li1": {"Vzz_1e21_V_per_m2": -0.061, "asymmetry": 0.48, "isotope": "7Li", "quadrupole_coupling_size_MHz": 0.059, "highest_NQR_line_MHz": 0.031}, "Li2": {"Vzz_1e21_V_per_m2": 0.21, "asymmetry": 0.42, "isotope": "7Li", "quadrupole_coupling_size_MHz": 0.202, "highest_NQR_line_MHz": 0.104}, "Li3": {"Vzz_1e21_V_per_m2": 0.131, "asymmetry": 0.05, "isotope": "7Li", "quadrupole_coupling_size_MHz": 0.127, "highest_NQR_line_MHz": 0.064}, "Li4": {"Vzz_1e21_V_per_m2": 0.05, "asymmetry": 0.59, "isotope": "7Li", "quadrupole_coupling_size_MHz": 0.049, "highest_NQR_line_MHz": 0.026}, "Li5": {"Vzz_1e21_V_per_m2": 0.112, "asymmetry": 0.73, "isotope": "7Li", "quadrupole_coupling_size_MHz": 0.108, "highest_NQR_line_MHz": 0.059}, "Li6": {"Vzz_1e21_V_per_m2": 0.148, "asymmetry": 0.57, "isotope": "7Li", "quadrupole_coupling_size_MHz": 0.143, "highest_NQR_line_MHz": 0.075}, "Li7": {"Vzz_1e21_V_per_m2": -0.172, "asymmetry": 0.74, "isotope": "7Li", "quadrupole_coupling_size_MHz": 0.167, "highest_NQR_line_MHz": 0.091}, "Li8": {"Vzz_1e21_V_per_m2": 0.096, "asymmetry": 0.95, "isotope": "7Li", "quadrupole_coupling_size_MHz": 0.092, "highest_NQR_line_MHz": 0.053}, "Li9": {"Vzz_1e21_V_per_m2": -0.096, "asymmetry": 0.56, "isotope": "7Li", "quadrupole_coupling_size_MHz": 0.093, "highest_NQR_line_MHz": 0.049}, "Li10": {"Vzz_1e21_V_per_m2": -0.162, "asymmetry": 1.0, "isotope": "7Li", "quadrupole_coupling_size_MHz": 0.156, "highest_NQR_line_MHz": 0.09}, "Li11": {"Vzz_1e21_V_per_m2": 0.26, "asymmetry": 0.16, "isotope": "7Li", "quadrupole_coupling_size_MHz": 0.252, "highest_NQR_line_MHz": 0.127}, "Ti": {"Vzz_1e21_V_per_m2": -3.09, "asymmetry": 0.07, "Vzz_axis": "at 32° to its shortest bond (to P)", "isotope": "49Ti", "quadrupole_coupling_size_MHz": 18.4, "highest_NQR_line_MHz": 3.95}, "P1": {"Vzz_1e21_V_per_m2": -1.04, "asymmetry": 0.62}, "P2": {"Vzz_1e21_V_per_m2": 1.36, "asymmetry": 0.31}, "P3": {"Vzz_1e21_V_per_m2": -1.65, "asymmetry": 0.78}, "P4": {"Vzz_1e21_V_per_m2": -2.32, "asymmetry": 0.58}, "P5": {"Vzz_1e21_V_per_m2": -2.06, "asymmetry": 0.82}}}, "ground_state": {"method": "r²SCAN", "program": "dft", "energy_above_hull_meV_per_atom": 19, "magnetic_order": "none"}, "notes_on_the_results": {"notes": ["Where the asymmetry is near 1, Vzz's sign and axis say little.", "The remaining notes are on the crystal's structure and ground state.", "The crystal's relaxation moved far from the starting structure.", "At its size, the gap in r²SCAN is typically 20 to 40% too narrow, by our tests, and can be under half the real one."]}, "run_times": {"this_property": ["r²SCAN single point with electric field gradients (17 atoms, 144 k-points): 8 s on 16 vCPUs (Intel Xeon)."]}}